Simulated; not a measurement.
{"material": "amorphous Sn₄₃Ga₃₉In₁₈ oxide", "family": "amorphous oxide semiconductors", "design": {"base": "Sn", "second": "In", "second_percent": 18, "third": "Ga", "third_percent": 39, "fourth": null, "fourth_percent": 0}, "nominal_atomic_percent": {"Ga": 14.36, "In": 6.63, "O": 63.17, "Sn": 15.84}, "method": "One cell of this glass, which learned potentials quenched from the melt and DFT then relaxed. One cell's values scatter about the glass's. Springs kept the hot anions from pairing. So fast a quench leaves more disorder than a real glass has, and the composition may really crystallise or unmix. VASP then calculated the cells in r²SCAN+rVV10 at one k-point, without spin. A cell counts as relaxed if no force is over 0.15 eV/Å. A learned potential proposes how the ions follow a strain or a field, and directions in which it slides are pinned. That can leave one cell's modulus a fifth too high. The moduli are Voigt's averages, an upper bound. Neighbours are counted within 1.32 times the cation's usual distance to its three nearest anions, and their means are over the cations. The mean bond length averages each kind of bond's median. The formation energy is from the elements' crystals and molecules, whose runs had their own cutoff and k-meshes, with no correction. The electrons' responses are plain r²SCAN's. ε∞ is from our DFT code, by perturbation theory on a 3×3×3 mesh, with the cells as VASP had relaxed them. The ions' part of κ is VASP's, with Born charges from a finite field at one k-point. The spectrum is VASP's, of independent electrons on a 3×3×3 mesh, with the empty bands raised by HSE06's shift. Tauc's line is fitted where α is 30,000 to 200,000 per cm, and no gap is given where it ends well below the cells' lowest transitions. The index is at 633 nm, from our DFT code's ε∞, with that spectrum's dispersion.", "check_against_measurements": {"summary": "Against measurements on dense films and bulk glasses of oxides and oxynitrides, this method's mean error, and its root-mean-square error in a change, were: density 1% low and 5% (45 cases); Young's modulus 18% low and 21% (29 cases); index 1% high and 3% (34 cases); dielectric constant κ 3% low and 37% (76 cases); Tauc gap 13% low and 23% (31 cases, and 1 with no value). Over amorphous materials of all sorts, they were 1% high and 2% for 50 bond lengths, and 1% high and 13% for 53 coordination numbers. No formation energy or thermal conductivity was compared. Those cases had ε∞ from VASP's finite field at one k-point, so the index and κ with our DFT code's ε∞ haven't been compared with measurements.", "properties": {"density": {"bar": "met", "least_change_taken_as_resolved": "12%"}, "Young's modulus": {"bar": "missed, with an error in a change of 21% (23% among films), against a bar of 11% and 64% for predicting no change", "least_change_taken_as_resolved": "26%"}, "refractive index": {"bar": "missed, with an error in a change of 4.1% among films, against a bar of 3.5% and 19% for predicting no change", "least_change_taken_as_resolved": "7%"}, "dielectric constant κ": {"bar": "missed, with an error in a change of 37% (45% among films), against a bar of 15% and 90% for predicting no change", "least_change_taken_as_resolved": "57%"}, "mean bond length": {"bar": "missed, with an error in a change of 2.7% among films, against a bar of 2% and 22% for predicting no change", "least_change_taken_as_resolved": "4%"}, "mean coordination number": {"bar": "missed, with an error in a change of 13% (15% among films), against a bar of 10% and 69% for predicting no change", "least_change_taken_as_resolved": "17%"}}}, "atoms_in_the_cell": {"Ga": 15, "In": 7, "O": 65, "Sn": 16}, "density_g_per_cm3": 6.292, "youngs_modulus_gpa": 128.263, "mean_coordination": 5.447, "mean_bond_length_angstrom": 2.037, "formation_energy_ev_per_atom": -1.828, "static_dielectric_constant": 15.39, "refractive_index": 2.1, "bulk_modulus_gpa": 109.484, "shear_modulus_gpa": 49.153, "electronic_dielectric_constant": 4.207, "hse06_gap_between_levels_at_gamma_ev": 2.48, "failures": [], "structure_from_the_learned_potential": {"cubic_cell_side_angstrom": 10.833, "positions_angstrom": {"Ga": [[3.285, 8.052, 7.346], [3.513, 2.506, 9.861], [4.123, 7.602, 10.514], [0.264, 10.28, 3.606], [0.398, 6.231, 7.132], [0.892, 3.098, 8.143], [5.533, 4.435, 0.062], [2.728, 5.656, 1.402], [7.972, 9.555, 3.341], [9.093, 7.374, 9.212], [7.691, 1.619, 0.808], [6.971, 7.4, 5.284], [9.47, 4.415, 9.767], [7.933, 10.294, 6.378], [9.793, 9.261, 0.986]], "In": [[9.727, 0.943, 9.263], [8.721, 4.424, 6.87], [5.922, 4.368, 5.314], [1.232, 8.068, 9.742], [3.397, 2.254, 5.778], [4.714, 10.054, 5.683], [3.509, 10.701, 8.655]], "O": [[5.834, 7.669, 9.795], [3.244, 8.487, 5.491], [2.326, 2.607, 3.964], [2.968, 9.17, 10.402], [1.584, 6.981, 0.748], [0.182, 3.219, 9.922], [4.638, 9.327, 7.742], [5.003, 2.765, 3.409], [6.604, 9.067, 5.886], [9.339, 3.461, 5.121], [1.436, 3.19, 6.326], [1.287, 4.487, 1.527], [0.493, 1.262, 8.006], [7.571, 2.483, 2.595], [9.866, 5.571, 3.174], [9.382, 4.238, 0.948], [6.628, 2.862, 10.559], [6.907, 3.262, 6.82], [9.523, 10.243, 2.55], [5.361, 4.793, 8.949], [1.376, 6.645, 3.741], [4.714, 1.8, 8.637], [8.469, 8.051, 4.393], [4.743, 6.704, 7.1], [0.217, 9.064, 5.038], [10.125, 6.212, 10.324], [8.205, 5.617, 8.837], [6.847, 8.475, 2.303], [3.872, 0.453, 1.529], [7.133, 5.926, 6.395], [2.602, 3.722, 8.748], [10.682, 7.597, 8.248], [1.817, 9.278, 7.899], [5.348, 6.975, 4.39], [2.975, 6.969, 8.952], [6.912, 0.272, 1.922], [5.404, 10.195, 10.485], [7.714, 8.138, 8.114], [2.775, 0.387, 6.5], [6.617, 5.434, 1.144], [5.293, 1.29, 5.586], [2.198, 6.245, 6.592], [10.127, 7.809, 2.095], [1.599, 9.856, 2.517], [7.88, 0.167, 4.604], [8.707, 2.872, 8.681], [9.577, 1.417, 0.532], [0.316, 9.86, 10.677], [2.439, 1.016, 9.953], [7.073, 5.117, 3.8], [1.631, 1.664, 1.493], [4.078, 5.771, 0.198], [0.284, 0.753, 4.948], [3.799, 5.666, 2.941], [10.337, 2.774, 2.953], [5.167, 10.354, 3.634], [4.048, 4.237, 6.093], [6.853, 0.186, 7.711], [10.607, 4.645, 7.925], [8.621, 8.785, 10.436], [7.734, 0.589, 9.928], [3.992, 3.261, 0.628], [9.546, 10.375, 7.291], [4.446, 8.006, 1.549], [9.971, 6.208, 5.859]], "Sn": [[2.065, 10.601, 0.767], [0.382, 2.734, 4.714], [10.695, 6.015, 1.376], [5.763, 6.624, 2.43], [10.349, 7.286, 4.225], [6.315, 1.242, 3.766], [0.697, 10.477, 6.665], [3.601, 5.212, 7.873], [6.743, 2.115, 8.561], [6.413, 6.483, 8.278], [5.338, 9.834, 1.652], [3.144, 6.743, 4.566], [3.413, 2.264, 2.316], [0.098, 2.824, 1.049], [8.651, 4.019, 3.156], [6.878, 9.573, 9.348]]}}, "structure_relaxed_by_dft": {"cubic_cell_side_angstrom": 10.812, "positions_angstrom": {"Ga": [[3.279, 8.041, 7.332], [3.502, 2.513, 9.852], [4.102, 7.584, 10.505], [0.265, 10.279, 3.602], [0.399, 6.227, 7.117], [0.878, 3.091, 8.135], [5.551, 4.423, 0.057], [2.746, 5.606, 1.401], [7.946, 9.548, 3.34], [9.065, 7.369, 9.196], [7.671, 1.604, 0.796], [6.96, 7.363, 5.257], [9.459, 4.408, 9.738], [7.919, 10.254, 6.367], [9.74, 9.26, 0.98]], "In": [[9.703, 0.895, 9.233], [8.7, 4.427, 6.837], [5.904, 4.283, 5.261], [1.218, 8.04, 9.733], [3.369, 2.254, 5.808], [4.71, 10.051, 5.687], [3.513, 10.677, 8.671]], "O": [[5.815, 7.652, 9.769], [3.239, 8.488, 5.472], [2.326, 2.612, 3.975], [2.949, 9.152, 10.4], [1.614, 6.951, 0.749], [0.202, 3.226, 9.915], [4.65, 9.309, 7.747], [5.012, 2.792, 3.404], [6.584, 9.04, 5.854], [9.301, 3.462, 5.093], [1.415, 3.214, 6.315], [1.287, 4.46, 1.532], [0.506, 1.25, 7.998], [7.547, 2.486, 2.579], [9.873, 5.558, 3.167], [9.356, 4.234, 0.942], [6.616, 2.851, 10.531], [6.904, 3.237, 6.796], [9.501, 10.245, 2.551], [5.36, 4.771, 8.918], [1.386, 6.637, 3.735], [4.697, 1.805, 8.616], [8.462, 8.032, 4.375], [4.734, 6.699, 7.081], [0.225, 9.053, 5.043], [10.137, 6.215, 10.302], [8.179, 5.612, 8.838], [6.846, 8.451, 2.275], [3.865, 0.464, 1.547], [7.102, 5.886, 6.371], [2.592, 3.726, 8.737], [10.651, 7.603, 8.221], [1.818, 9.255, 7.901], [5.328, 6.996, 4.356], [2.963, 6.943, 8.945], [6.899, 0.266, 1.918], [5.363, 10.177, 10.468], [7.686, 8.13, 8.076], [2.777, 0.379, 6.503], [6.654, 5.416, 1.14], [5.276, 1.319, 5.568], [2.199, 6.234, 6.571], [10.12, 7.804, 2.082], [1.614, 9.819, 2.527], [7.865, 0.184, 4.604], [8.701, 2.853, 8.664], [9.556, 1.399, 0.517], [0.301, 9.851, 10.653], [2.425, 1.022, 9.952], [7.06, 5.132, 3.787], [1.621, 1.655, 1.517], [4.112, 5.751, 0.207], [0.295, 0.769, 4.952], [3.809, 5.609, 2.95], [10.297, 2.749, 2.941], [5.163, 10.339, 3.637], [4.046, 4.226, 6.091], [6.813, 0.189, 7.676], [10.57, 4.646, 7.918], [8.565, 8.77, 10.419], [7.702, 0.569, 9.899], [3.992, 3.261, 0.648], [9.532, 10.354, 7.289], [4.426, 7.985, 1.568], [9.943, 6.191, 5.843]], "Sn": [[2.054, 10.584, 0.779], [0.369, 2.748, 4.698], [10.702, 6.011, 1.376], [5.772, 6.604, 2.412], [10.34, 7.278, 4.217], [6.31, 1.248, 3.76], [0.709, 10.452, 6.658], [3.596, 5.201, 7.853], [6.729, 2.111, 8.53], [6.398, 6.466, 8.247], [5.318, 9.814, 1.658], [3.161, 6.741, 4.546], [3.404, 2.276, 2.33], [0.092, 2.806, 1.046], [8.629, 4.032, 3.107], [6.824, 9.553, 9.309]]}}, "run_times": ["r²SCAN response to a field in our DFT code, 4 runs (98 to 103 atoms): 28 to 34 s each on one H100."]}